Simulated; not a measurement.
{"formula": "YMnFeP2", "space_group": "I-4m2", "property": "magnetic ordering temperature, exchange couplings and magnons", "method": {"name": "r²SCAN linear response, with a classical Monte Carlo", "program": "The DFT code and UppASD 6.0.2"}, "notes": ["The spins are turned slightly, with all the electrons free to relax, and the energy is mapped on E = −Σ J e·e over pairs of unit vectors, so a positive J favours parallel spins.", "The model leaves out anisotropy, which can hold a collinear order against a small gain.", "The Curie–Weiss temperature is much rougher than an ordering temperature, and can have the wrong sign where couplings compete.", "A coupling's neighbours are the number of such pairs that an atom of its first site has, on average.", "The remaining notes are on the crystal's structure and ground state.", "r²SCAN puts the magnetic metals Cr, Fe and Co too low in energy beside many of their compounds, so one that has been made can seem unstable, most of all where that element is among its competing phases.", "r²SCAN can give a metal moments that are too large, or that the real one lacks, and can choose the wrong order."], "caution": "Some of these results are doubtful; see the notes after them.", "structure": {"cell": {"a": 3.857, "c": 9.993}, "sites": [["Y", "2a", 0, 0, 0], ["Mn", "2c", 0, 0.5, 0.25], ["Fe", "2d", 0, 0.5, 0.75], ["P", "4e", 0, 0, 0.3739]], "relaxed_in": "r²SCAN", "starting_structure": "a calculated one from the Alexandria database"}, "values": {"neel_temperature_K": null, "mean_field_temperature_K": null, "curie_weiss_temperature_K": -337, "model_keeps_the_order": false, "magnon_bandwidth_meV": null, "mean_spins_with_what_they_induce_μB": {"Mn": 2.72, "Fe": 1.94}, "chief_couplings": [{"pair": "Mn–Fe", "distance_Å": 2.73, "neighbours": 2, "spins": "opposed", "J_meV": -74.6}, {"pair": "Mn–Fe", "distance_Å": 2.73, "neighbours": 2, "spins": "parallel", "J_meV": 52.8}, {"pair": "Mn–Fe", "distance_Å": 5.0, "neighbours": 2, "spins": "opposed", "J_meV": 9.7}, {"pair": "Mn–Fe", "distance_Å": 6.31, "neighbours": 8, "spins": "parallel", "J_meV": 5.7}, {"pair": "Mn–Mn", "distance_Å": 3.86, "neighbours": 4, "spins": "opposed", "J_meV": -12.7}, {"pair": "Mn–Mn", "distance_Å": 5.45, "neighbours": 4, "spins": "parallel", "J_meV": -14.7}, {"pair": "Fe–Fe", "distance_Å": 3.86, "neighbours": 4, "spins": "opposed", "J_meV": -17.5}, {"pair": "Fe–Fe", "distance_Å": 5.45, "neighbours": 2, "spins": "parallel", "J_meV": -16.2}, {"pair": "Fe–Fe", "distance_Å": 5.45, "neighbours": 2, "spins": "parallel", "J_meV": 1.0}]}, "ground_state": {"method": "r²SCAN", "program": "dft", "energy_above_hull_meV_per_atom": 176, "magnetic_order": "antiferromagnetic", "kind_of_order_is_decided_in_this_method": null}, "notes_on_the_results": {"notes": ["With all its spins parallel, the crystal lies 11 meV per spin above this order in r²SCAN, which is far less than in the model. So its spins don't follow the model, and none of these values can be relied on.", "In this calculation it is a metal.", "All of one atom's couplings add up to: Mn +310, Fe +355 meV. In such a sum each counts as positive where it favours this order. The model fades them out between 12 and 24 Å, and each sum is of the faded ones, though the chief couplings are given whole. Pairs that the crystal's symmetry relates have different couplings in this order, which no Heisenberg model on a rigid lattice would give. One cause may be that the order strains the cell, so that the pairs' lengths differ from those listed by up to 0.07 Å. The couplings are therefore averaged for all but the magnons, and then add up to: Mn +8.04, Fe +65.4 meV. In the model, parallel spins lie 59 meV per spin above this order, with the structure held.", "Cooled in UppASD, the model ends in another collinear order, 22 meV per spin below this order. That gain is 54.9% of the cooled state's energy. In that state the Mn–Fe pairs at 2.73 Å that are parallel in this order have a mean cosine of −1.00, and the Mn–Fe pairs at 6.31 Å that are parallel in this order have a mean cosine of 0.00.", "In a classical Monte Carlo (UppASD) the cooled state orders at 213 K, against 323 K in mean field. Since that state isn't the collinear order that was calculated, neither of its temperatures is given as a value. Couplings from small turns may not hold so far from the calculated order, so they suggest only that turning some spins would lower it.", "The response is on a k-mesh of 675 points, with a smearing of 0.1 eV.", "A metal's distant couplings converge slowly. In our test on 142 metals of up to 16 atoms, by the force theorem, a k-mesh 1.5 times as fine, with the couplings faded out by 36 Å, changed the mean-field temperature by a median 1%. It changed those stiffnesses and magnon speeds that we would give as values by a median 3%, and one in ten by over 14%, and it reversed the order's stability against small turns in 9 of the metals.", "The remaining notes are on the crystal's structure and ground state.", "Whether the kind of order is decided isn't given, since it didn't pass our checks.", "In its magnetic order, a distortion strains the crystal by up to 1.2%, which is averaged out in the structure that is given."]}, "run_times": {"this_property": ["r²SCAN single point (10 atoms, 90 k-points, spin-polarised, light settings): 7 s on 4 vCPUs (AMD EPYC).", "r²SCAN single point with exchange couplings (10 atoms, 675 k-points, spin-polarised): 9.1 min on 16 vCPUs (Intel Xeon).", "UppASD, classical Heisenberg Monte Carlo temperature scan with the model's ground state and spin waves (4 spins and 3,064 couplings per cell, supercells of some thousands of spins): 11 min on 4 vCPUs (Intel Xeon).", "Together these used 3.2 vCPU-hours."]}}